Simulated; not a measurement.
{"formula": "KCeGeSe4", "space_group": "P2_1", "property": "electronic permittivity and Born charges", "method": {"name": "HSE06 perturbation theory, with the ions held, on the structure from r²SCAN+rVV10, in its magnetic order", "program": "dft", "known_error": "In our tests of HSE06 on 15 magnetic insulators, beside four in which it gave no value or didn't finish, the electronic permittivity was typically 6% from the measured one, and no crystal's mean error was much over 10%, except in two compounds of Eu, whose values were 20 and 51% too high."}, "notes": ["The indices and the reflectance, at normal incidence, hold well below the gap and above the vibrations, and the polarisability is by Clausius and Mossotti's relation. A single permittivity is a mean over directions, and the single index and the reflectance follow from the mean electronic permittivity. The principal indices are listed lowest first, and the birefringence is their spread.", "Tensors have x along a and y in the plane of a and b, and a Born tensor is that of the atom at its site's listed position, with a row for each direction of the field. An element's sites are numbered in the structure's order.", "The structure's stability wasn't tested in HSE06.", "The remaining notes are on the crystal's structure and ground state.", "r²SCAN leaves the 4f electron of trivalent Ce at the Fermi level, which can make an insulator a metal. A partly filled 4f shell has several states in r²SCAN, and a calculation can end in one that is up to 0.1 eV per atom above the lowest.", "r²SCAN+rVV10 can choose the wrong magnetic order, or give one to a crystal that really has none."], "caution": "Some of these results are doubtful; see the notes after them.", "structure": {"cell": {"a": 6.866, "b": 7.031, "c": 8.885, "beta": 107.93}, "sites": [["K", "2a", 0.2461, 0, 0.4381], ["Ce", "2a", 0.2659, 0.0106, 0.9431], ["Ge", "2a", 0.2838, 0.4752, 0.1841], ["Se", "2a", 0.0779, 0.4228, 0.9208], ["Se", "2a", 0.0865, 0.4723, 0.3549], ["Se", "2a", 0.4678, 0.732, 0.7656], ["Se", "2a", 0.4886, 0.75, 0.22]], "relaxed_in": "r²SCAN+rVV10", "starting_structure": "a calculated one from the Materials Project"}, "values": {"electronic_permittivity": 5.26, "refractive_index": 2.29, "principal_refractive_indices": [2.081, 2.383, 2.403], "birefringence": 0.323, "reflectance_below_the_gap": 0.154, "electronic_polarisability_Å3_per_formula_unit": 28.6, "electronic_permittivity_tensor": [[5.77, 0, -0.06], [0, 5.68, 0], [-0.06, 0, 4.33]], "born_charges_e": [{"site": "K", "mean": 1.4, "tensor": [[1.2, 0.01, -0.01], [-0.02, 1.21, 0], [-0.1, -0.03, 1.8]]}, {"site": "Ce", "mean": 3.54, "tensor": [[4.67, 0.06, -0.21], [0, 3.75, -0.05], [0.12, 0.23, 2.2]]}, {"site": "Ge", "mean": 2.17, "tensor": [[2.72, 0.03, -0.03], [-0.04, 2.31, 0.37], [-0.33, 0.02, 1.48]]}, {"site": "Se1", "mean": -1.84, "tensor": [[-2.28, 0.44, -0.14], [0.43, -1.85, -0.34], [-0.14, -0.16, -1.39]]}, {"site": "Se2", "mean": -1.76, "tensor": [[-2.41, 0.12, 0.09], [0.13, -1.1, 0.07], [0.29, 0.13, -1.78]]}, {"site": "Se3", "mean": -1.74, "tensor": [[-1.9, 0.17, 0.06], [-0.05, -2.15, 0.21], [0.06, 0.08, -1.17]]}, {"site": "Se4", "mean": -1.77, "tensor": [[-2.0, 0.11, 0.24], [-0.04, -2.16, 0.28], [0.1, 0.18, -1.15]]}]}, "ground_state": {"method": "r²SCAN+rVV10", "program": "dft", "energy_above_hull_meV_per_atom": 0, "magnetic_order": "ferromagnetic", "kind_of_order_is_decided_in_this_method": false}, "notes_on_the_results": {"notes": ["The field's k-mesh was a little too coarse. So HSE06's response is corrected by half of the change that PBEsol+U shows from that mesh to a converged one, since HSE06's electronic permittivity changed by about that share in our tests. Uncorrected, the mean electronic permittivity is 5.20.", "Where the gap without exact exchange is narrow or closed, as it is here, HSE06's electronic permittivity can be far off.", "The remaining notes are on the crystal's structure and ground state.", "The magnetic order is undecided, since the lowest states are too close to rank with confidence.", "Beside the open 4f shell of trivalent Ce, the gap in r²SCAN+rVV10 usually opens at the 4f levels, and one of this size was typically a third of HSE06's in our tests."]}, "run_times": {"this_property": ["HSE06 single point (14 atoms, 24 k-points, spin-polarised): 77 min on 16 vCPUs (Intel Xeon).", "HSE06 DFPT permittivity and Born charges with their ground state (14 atoms, 24 k-points, spin-polarised): 4.2 h on 32 vCPUs (AMD EPYC).", "PBEsol+U single point, 4 runs (14 atoms, spin-polarised): from 30 s (18 k-points, light settings) to 9.4 min (24 k-points) on 4 vCPUs (AMD EPYC), summing to 11 min.", "PBEsol+U single point (14 atoms, 96 k-points, spin-polarised): 52 s on 16 vCPUs (AMD EPYC).", "PBEsol+U search for the lowest filling of the orbitals, 2 runs (14 atoms, 6 k-points, spin-polarised, light settings): 23 to 69 s each on 4 vCPUs (AMD EPYC).", "PBEsol+U single point with band energies, 3 runs (14 atoms, 96 k-points, spin-polarised): from 59 s (bands at 11 k-points) to 85 s (bands at 76 k-points) on 16 vCPUs (AMD EPYC), summing to 3.6 min.", "PBEsol+U DFPT permittivity and Born charges with their ground state (14 atoms, 24 k-points, spin-polarised): 9.1 min on 16 vCPUs (AMD EPYC).", "PBEsol+U DFPT permittivity and Born charges with their ground state (14 atoms, 36 k-points, 432-point k-mesh for the field's response in a reduced basis, spin-polarised): 10 min on 32 vCPUs (AMD EPYC).", "Together these used 166 vCPU-hours."]}}